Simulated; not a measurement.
{"formula": "YScTi2Ge2", "space_group": "P4mm", "property": "Bader charges", "method": {"name": "r²SCAN, with Bader's analysis of the density", "program": "our DFT code", "known_error": "In our tests on over 100 crystals, our DFT code's and VASP's mean charges of an element differed by 0.01 e in the median, and by about 0.3 e at most, in perchlorates, where our DFT code's match a calculation with all the electrons."}, "notes": ["Sites are numbered by element in the order of the structure's list, and are given only where an element's atoms differ by 0.05 e or more.", "A Bader charge is not an oxidation state: in a salt it's usually smaller, and in an alloy it also counts how the atoms share the space.", "Our own script averages the atoms' charges, and gives any maximum of the density on a bond between two like atoms of a non-metal or metalloid to those atoms.", "Electrons between the atoms, as in an electride, count as an atom's unless the density has a maximum there.", "The remaining notes are on the crystal's structure and ground state.", "r²SCAN can give a metal moments that are too large, or that the real one lacks, and can choose the wrong order."], "structure": {"cell": {"a": 3.978, "c": 7.55}, "sites": [["Y", "1a", 0, 0, 0], ["Sc", "1b", 0.5, 0.5, 0.3071], ["Ti", "2c", 0.5, 0, 0.6427], ["Ge", "1a", 0, 0, 0.3944], ["Ge", "1b", 0.5, 0.5, 0.8931]], "relaxed_in": "r²SCAN", "starting_structure": "a calculated one from the Open Quantum Materials Database"}, "values": {"mean_charges_e": {"Y": 1.57, "Sc": 1.45, "Ti": 0.73, "Ge": -2.25}, "charges_of_unlike_sites_e": {"Ge1": -2.27, "Ge2": -2.22}, "mean_basin_volumes_Å3": {"Y": 16.5, "Sc": 13.2, "Ti": 14.3, "Ge": 30.6}}, "ground_state": {"method": "r²SCAN", "program": "our DFT code", "energy_above_hull_meV_per_atom": 13, "magnetic_order": "antiferromagnetic"}, "run_times": {"this_property": ["Our DFT code, r²SCAN single point with Bader charges (12 atoms, 392 k-points, spin-polarised): 41 s on 16 vCPUs (AMD EPYC)."]}}